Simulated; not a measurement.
{"formula": "CaPd4Ge2", "space_group": "P4_2/mnm", "property": "electric field gradients and quadrupole couplings", "method": {"name": "r²SCAN", "program": "our DFT code", "known_error": "In our tests on 74 crystals, 83 quadrupole couplings of various elements lay typically 10% from the measured ones, and within 25% four times in five, though small ones can be far off."}, "notes": ["The gradients are for atoms at rest. Vzz is the tensor's principal value of largest size. A coupling is the size of eQVzz/h, for the isotope's tabulated quadrupole moment Q (Stone, IAEA, INDC(NDS)-0833, 2021).", "The gradient at Pd is what is left of large parts that cancel. In our repeats of gradients over 0.3 × 10²¹ V/m² that passed our other checks, our DFT code's and VASP's sizes differed by over a quarter at 3 of 36 sites of Pd and 12 of 55 of Pt."], "caution": "Some of these results are doubtful; see the notes after them.", "values": {"sites": {"Ca": {"Vzz_1e21_V_per_m2": 1.45, "asymmetry": 0.67, "Vzz_axis": "at right angles to c", "isotope": "43Ca", "quadrupole_coupling_size_MHz": 1.44, "highest_NQR_line_MHz": 0.293}, "Pd": {"Vzz_1e21_V_per_m2": -4.65, "asymmetry": 0.09, "isotope": "105Pd", "quadrupole_coupling_size_MHz": 74.2, "highest_NQR_line_MHz": 22.2}, "Ge": {"Vzz_1e21_V_per_m2": 4.02, "asymmetry": 0.18, "isotope": "73Ge", "quadrupole_coupling_size_MHz": 19.1, "highest_NQR_line_MHz": 3.17}}}, "structure": {"cell": {"a": 7.904, "c": 3.849}, "sites": [["Ca", "2a", 0, 0, 0], ["Pd", "8i", 0.1721, 0.5766, 0], ["Ge", "4f", 0.274, 0.274, 0]], "relaxed_in": "r²SCAN", "starting_structure": "a calculated one from the Open Quantum Materials Database"}, "ground_state": {"method": "r²SCAN", "program": "our DFT code", "energy_above_hull_meV_per_atom": 8, "magnetic_order": "none"}, "notes_on_the_results": {"notes": ["At Pd and Ge, a coarser mesh of k-points may change the gradient by up to a quarter, or by 0.04 × 10²¹ V/m² where it is small."]}, "run_times": {"this_property": ["Our DFT code, r²SCAN single point with electric field gradients (14 atoms, 792 k-points): 18 s on 16 vCPUs (AMD EPYC).", "Our DFT code, r²SCAN single point with electric field gradients (14 atoms, 400 k-points): 28 s on 4 vCPUs (AMD EPYC).", "Together these used 6.7 vCPU-minutes."]}}